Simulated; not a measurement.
{"material": "amorphous SiO₂/largely crystalline HfO₂ with an oxide layer of 75% Tl and 25% Lu", "family": "dipole layers between amorphous silica and largely crystalline hafnia", "design": {"dopant": "Tl", "codopant": "Lu", "share": 25}, "added_cations_1e14_per_cm2": {"Lu": 1.81, "Tl": 5.44}, "method": "Learned potentials made this structure. NEP89 quenched the two films, and PET-MAD relaxed them, and then, with every mass set to 25 u, melted the middle of the stack at 5000 K, held it at 3200 K for 4.5 ps, cooled it to 1400 K in 9 ps and then to 100 K, and relaxed it. r²SCAN at 500 eV (PAW, Γ point, dipole correction) then relaxed it for up to 12 steps, towards 0.12 eV/Å. Atoms tagged 0 stayed where the potentials put them, and those tagged 2 moved as one body. The undoped stacks' and crystalline oxides' values were calculated beforehand in the DFT code, with the same PAW files. A threshold shift is the vacuum step of a blank, which is the same stack with a layer of HfO₂, less this stack's.", "check_against_measurements": "This method missed its check: for six elements, differences between mean shifts were 0.32 V off, where 0.25 was allowed and predicting no change gives 0.44. That supports a large change's direction, and not its size. The other quantities are unchecked. No measured shift was compared for Lu. No measured shift was compared for Tl.", "limits": "There is no silicon channel, gate metal or fixed charge, and the layer was put at the interface by hand. The potentials have no explicit long-range electrostatics. PET-MAD's energies favour large dipoles more than r²SCAN's do, so it probably exaggerates differences between layers. The slab's free faces can set its gap. The melt's height is fixed by an assumed volume for each oxide, which the added thickness mostly repeats.", "note": "This is one small glass. Its step scatters from glass to glass by 0.6 to 1.2 V, depending on the layer, so only the mean of many is a prediction. A state's shares are as the DFT code divides it among the atoms, and another division would give other shares.", "zero_of_the_shifts": "The blank only adds HfO₂ to HfO₂, which should shift nothing, yet its vacuum step lies 0.26 ± 0.05 V from that of the stack with no layer, for an unknown cause. So the zero of these shifts is unsure by about that much, and those from the blank were mostly more negative than the measured ones.", "threshold_shift_of_all_cells_V": {"mean": -0.872, "standard_error": 0.071, "cells": 125, "mean_from_the_stack_with_no_layer": -0.607}, "r2SCAN": {"vacuum_step_hafnia_less_silica_eV": -1.931, "slab_gap_eV": 3.198, "highest_filled_state_shares": {"Si": 0.02, "O": 0.58, "Hf": 0.0, "Tl": 0.36, "Lu": 0.03}, "lowest_empty_state_shares": {"Si": 0.01, "O": 0.37, "Hf": 0.2, "Tl": 0.42, "Lu": 0.01}, "threshold_shift_V": -0.09, "largest_force_left_eV_per_angstrom": 0.101, "dopants": {"Lu": {"effective_coordination_number": 4.86, "oxygen_bond_angstrom": 2.176, "share_of_its_oxygens_on_Si": 0.11, "share_of_its_oxygens_on_Hf": 0.78}, "Tl": {"effective_coordination_number": 3.0, "oxygen_bond_angstrom": 2.606, "share_of_its_oxygens_on_Si": 0.56, "share_of_its_oxygens_on_Hf": 0.5}}, "Si_O_Si_bridges": 45, "oxygens_on_one_Si": 6, "O_O_bonds": 0}, "structure_from_the_learned_potentials": {"cell_angstrom": [10.5, 10.5, 29.0], "elements": "Si O O Si O O Si O O O O O O O O O O O Si Si O Si O O O O Si Si O O Si O O Si Si O Si O Si Si O O O O Si Si O O O O O O O Si Si O O O Si Si Si O O Si O O O Si O O O Si O Hf Hf O Hf O O O Hf O O Hf O O O O O O Hf Hf Hf O O O O Hf O Hf Hf O O Hf Hf O O Hf O Hf Hf O Hf O Hf O Hf O O O O O Hf O O Hf O O O Hf O O O O O O O O O O O Hf O Hf O O Tl Tl O Lu Tl Tl O Lu O O Tl Tl", "tags": "11011001011100100110111101100100010001010000011110010010001101101000101011122212211221222112121122221112122112222112111122112212112121122122111211111111111111", "positions_angstrom": [[4.469, 9.774, 11.458], [3.544, 6.801, 9.689], [6.627, 9.704, 5.394], [9.994, 0.544, 11.113], [7.809, 3.908, 12.664], [6.718, 4.893, 7.587], [4.509, 2.993, 8.3], [5.875, 2.935, 9.187], [7.6, 8.615, 7.685], [0.641, 0.578, 12.266], [7.205, 6.451, 12.094], [7.313, 9.365, 10.276], [5.556, 5.339, 5.25], [1.045, 4.351, 5.911], [4.29, 9.898, 9.863], [8.348, 3.036, 8.251], [1.243, 9.675, 5.524], [7.569, 4.706, 10.131], [0.591, 5.884, 11.126], [0.204, 8.68, 6.301], [4.627, 8.174, 11.688], [7.348, 9.856, 11.806], [3.229, 0.059, 12.112], [0.75, 7.186, 10.113], [4.457, 6.346, 7.37], [8.541, 0.463, 11.883], [4.862, 6.87, 10.666], [7.862, 9.688, 6.47], [9.864, 2.401, 6.214], [9.543, 5.67, 11.605], [4.021, 10.445, 8.41], [7.293, 3.114, 5.802], [2.915, 6.08, 5.277], [0.904, 2.924, 9.889], [3.371, 5.82, 8.432], [4.822, 3.277, 6.721], [7.117, 3.914, 8.831], [10.217, 9.687, 10.262], [1.555, 5.878, 6.166], [8.03, 5.105, 11.641], [3.652, 4.265, 8.85], [3.831, 10.454, 5.29], [1.917, 5.953, 7.748], [3.85, 1.557, 8.499], [6.113, 4.17, 6.249], [2.127, 1.284, 12.159], [8.894, 7.516, 9.43], [1.393, 6.05, 12.488], [5.845, 10.463, 12.056], [1.891, 1.73, 6.143], [5.171, 9.845, 7.428], [2.111, 2.148, 10.736], [8.015, 0.734, 6.959], [0.844, 2.901, 6.647], [7.329, 7.224, 13.494], [9.223, 9.119, 5.792], [2.683, 10.059, 7.574], [0.941, 3.118, 8.261], [10.326, 8.31, 9.387], [7.402, 8.126, 9.224], [2.395, 0.167, 6.088], [0.889, 4.456, 10.375], [8.437, 6.527, 14.467], [8.362, 2.306, 6.78], [6.134, 7.201, 9.627], [4.749, 7.971, 5.371], [0.517, 7.113, 5.909], [4.431, 6.442, 5.756], [7.639, 8.785, 13.02], [0.293, 8.938, 7.908], [10.13, 1.929, 10.255], [5.069, 9.499, 5.829], [8.092, 9.659, 18.798], [6.374, 2.393, 19.603], [9.377, 0.55, 17.993], [3.759, 9.24, 21.93], [4.876, 7.491, 22.219], [6.241, 0.488, 23.692], [5.113, 4.067, 20.04], [3.757, 5.745, 21.931], [4.874, 0.49, 22.217], [7.614, 4.222, 19.567], [2.398, 7.501, 19.919], [7.54, 9.234, 23.32], [3.759, 2.242, 21.929], [10.418, 7.562, 20.137], [9.009, 5.737, 21.931], [6.285, 2.234, 21.733], [8.684, 0.484, 23.742], [5.526, 5.981, 17.752], [9.201, 7.729, 18.508], [2.291, 9.238, 23.324], [1.25, 5.729, 19.566], [3.435, 3.992, 23.743], [2.542, 0.534, 19.779], [2.648, 5.946, 17.941], [8.684, 3.983, 23.741], [4.873, 3.993, 22.217], [8.688, 7.486, 23.748], [7.536, 2.233, 23.318], [3.926, 0.488, 18.136], [6.068, 7.111, 14.545], [5.225, 9.132, 18.041], [2.288, 2.24, 23.319], [3.75, 7.54, 18.425], [0.992, 3.991, 23.693], [9.01, 9.234, 21.93], [1.346, 9.322, 19.625], [7.979, 7.555, 16.94], [10.128, 7.486, 22.222], [10.124, 3.985, 22.218], [1.039, 9.229, 21.74], [7.539, 5.735, 23.32], [10.462, 0.513, 19.986], [6.417, 9.111, 19.632], [3.44, 7.493, 23.75], [1.336, 2.242, 19.53], [0.028, 9.201, 18.026], [10.475, 2.375, 17.953], [9.143, 0.412, 16.104], [6.287, 9.232, 21.736], [6.247, 7.486, 23.693], [7.086, 6.13, 16.096], [2.338, 3.997, 19.608], [6.242, 3.989, 23.691], [2.288, 5.741, 23.323], [4.028, 0.487, 16.151], [1.035, 2.234, 21.735], [8.005, 1.977, 18.532], [9.155, 3.893, 18.314], [6.286, 5.736, 21.735], [2.703, 9.189, 18.029], [1.036, 5.734, 21.737], [10.356, 3.956, 20.067], [10.117, 5.808, 18.227], [3.434, 0.492, 23.742], [9.008, 2.233, 21.927], [5.468, 0.465, 20.002], [0.997, 7.485, 23.698], [0.993, 0.49, 23.693], [5.145, 2.214, 18.117], [6.329, 5.736, 19.644], [5.055, 7.444, 20.065], [10.124, 0.485, 22.218], [7.607, 7.308, 19.713], [2.383, 2.132, 13.476], [6.177, 9.86, 15.582], [7.792, 2.457, 14.713], [4.843, 5.535, 11.52], [3.826, 4.03, 17.915], [10.202, 9.225, 14.833], [5.296, 3.286, 12.08], [2.549, 2.079, 17.746], [2.894, 2.099, 15.525], [3.852, 3.809, 15.86], [8.063, 4.492, 16.68], [3.538, 5.927, 13.739], [10.447, 4.906, 14.105]]}, "structure_after_r2SCAN": {"cell_angstrom": [10.5, 10.5, 29.0], "elements": "Si O O Si O O Si O O O O O O O O O O O Si Si O Si O O O O Si Si O O Si O O Si Si O Si O Si Si O O O O Si Si O O O O O O O Si Si O O O Si Si Si O O Si O O O Si O O O Si O Hf Hf O Hf O O O Hf O O Hf O O O O O O Hf Hf Hf O O O O Hf O Hf Hf O O Hf Hf O O Hf O Hf Hf O Hf O Hf O Hf O O O O O Hf O O Hf O O O Hf O O O O O O O O O O O Hf O Hf O O Tl Tl O Lu Tl Tl O Lu O O Tl Tl", "tags": "11011001011100100110111101100100010001010000011110010010001101101000101011122212211221222112121122221112122112222112111122112212112121122122111211111111111111", "positions_angstrom": [[4.437, 9.936, 11.458], [3.566, 6.784, 9.712], [6.627, 9.704, 5.394], [10.002, 0.807, 11.045], [7.772, 4.16, 12.709], [6.718, 4.893, 7.587], [4.509, 2.993, 8.3], [5.87, 2.952, 9.197], [7.6, 8.615, 7.685], [0.622, 0.792, 12.24], [7.437, 6.671, 11.903], [7.213, 9.687, 10.067], [5.556, 5.339, 5.25], [1.045, 4.351, 5.911], [4.206, 9.926, 9.873], [8.348, 3.036, 8.251], [1.243, 9.675, 5.524], [7.578, 4.743, 10.114], [0.715, 6.015, 11.079], [0.204, 8.68, 6.301], [4.603, 8.343, 11.712], [7.333, 10.189, 11.583], [3.201, 0.207, 12.142], [0.76, 7.377, 10.145], [4.457, 6.346, 7.37], [8.49, 0.819, 11.668], [4.853, 7.016, 10.706], [7.862, 9.688, 6.47], [9.864, 2.401, 6.214], [9.698, 5.58, 11.524], [4.021, 10.445, 8.41], [7.293, 3.114, 5.802], [2.915, 6.08, 5.277], [1.009, 3.103, 9.877], [3.371, 5.82, 8.432], [4.822, 3.277, 6.721], [7.117, 3.914, 8.831], [10.248, 9.946, 10.192], [1.555, 5.878, 6.166], [8.123, 5.219, 11.578], [3.652, 4.265, 8.85], [3.831, 10.454, 5.29], [1.917, 5.953, 7.748], [3.85, 1.557, 8.499], [6.113, 4.17, 6.249], [2.133, 1.462, 12.152], [8.869, 7.752, 9.592], [1.533, 6.209, 12.429], [5.816, 10.688, 11.961], [1.891, 1.73, 6.143], [5.171, 9.845, 7.428], [2.179, 2.279, 10.718], [8.015, 0.734, 6.959], [0.844, 2.901, 6.647], [7.61, 7.557, 13.216], [9.223, 9.119, 5.792], [2.683, 10.059, 7.574], [0.941, 3.118, 8.261], [10.32, 8.489, 9.429], [7.375, 8.29, 9.247], [2.395, 0.167, 6.088], [1.137, 4.658, 10.26], [8.845, 7.052, 14.153], [8.362, 2.306, 6.78], [6.111, 7.375, 9.672], [4.749, 7.971, 5.371], [0.517, 7.113, 5.909], [4.431, 6.442, 5.756], [7.798, 9.092, 12.685], [0.293, 8.938, 7.908], [10.178, 2.235, 10.299], [5.069, 9.499, 5.829], [8.77, 10.592, 18.499], [7.022, 3.382, 19.294], [10.02, 1.496, 17.666], [4.453, 10.224, 21.619], [5.57, 8.476, 21.908], [6.935, 1.473, 23.38], [5.759, 5.037, 19.75], [4.451, 6.729, 21.619], [5.568, 1.474, 21.905], [8.272, 5.184, 19.313], [3.067, 8.458, 19.615], [8.234, 10.218, 23.008], [4.453, 3.227, 21.617], [11.082, 8.548, 19.805], [9.703, 6.722, 21.619], [6.979, 3.219, 21.421], [9.378, 1.468, 23.43], [6.122, 6.871, 17.472], [9.855, 8.687, 18.16], [2.985, 10.223, 23.012], [1.905, 6.694, 19.236], [4.129, 4.976, 23.431], [3.229, 1.49, 19.517], [3.277, 6.927, 17.61], [9.378, 4.967, 23.429], [5.568, 4.977, 21.905], [9.383, 8.47, 23.436], [8.23, 3.218, 23.006], [4.623, 1.442, 17.88], [6.43, 7.502, 14.359], [5.901, 10.076, 17.733], [2.982, 3.225, 23.007], [4.399, 8.496, 18.119], [1.686, 4.975, 23.381], [9.704, 10.218, 21.619], [2.001, 10.289, 19.31], [8.678, 8.433, 16.567], [10.822, 8.47, 21.911], [10.818, 4.97, 21.906], [1.733, 10.213, 21.428], [8.233, 6.719, 23.008], [11.142, 1.478, 19.689], [7.092, 10.061, 19.319], [4.134, 8.477, 23.438], [2.002, 3.183, 19.228], [0.692, 10.178, 17.692], [11.136, 3.308, 17.641], [9.614, 1.341, 15.817], [6.981, 10.216, 21.424], [6.941, 8.47, 23.382], [7.69, 6.94, 15.889], [2.994, 4.956, 19.237], [6.936, 4.973, 23.38], [2.982, 6.725, 23.011], [4.7, 1.416, 15.885], [1.729, 3.218, 21.423], [8.68, 2.922, 18.304], [9.814, 4.813, 18.066], [6.98, 6.72, 21.423], [3.376, 10.167, 17.746], [1.731, 6.719, 21.426], [11.04, 4.918, 19.774], [10.767, 6.749, 17.928], [4.128, 1.476, 23.43], [9.702, 3.218, 21.616], [6.135, 1.44, 19.667], [1.691, 8.47, 23.386], [1.687, 1.475, 23.381], [5.806, 3.224, 17.785], [6.971, 6.68, 19.352], [5.722, 8.413, 19.758], [10.818, 1.469, 21.906], [8.258, 8.25, 19.343], [2.378, 2.354, 13.442], [6.564, 10.512, 15.155], [7.787, 3.127, 14.951], [4.917, 5.801, 11.72], [4.422, 4.98, 17.516], [10.477, 9.91, 14.608], [5.29, 3.576, 12.226], [3.193, 2.961, 17.47], [3.331, 2.843, 15.27], [4.224, 4.653, 15.46], [8.628, 5.322, 16.508], [3.636, 6.76, 13.858], [10.7, 5.112, 14.028]]}, "run_times": ["melt and quench of 2 cells with the learned potential PET-MAD, 64 runs (158 atoms): 1,978 to 5,809 s each on 4 vCPUs (AMD EPYC, Intel Xeon).", "r²SCAN relaxation, 126 runs (158 atoms): 113 to 1,008 s each on 16 vCPUs (AMD EPYC, Intel Xeon).", "HSE06 single point, 3 runs (158 atoms): 393 to 486 s each on 16 vCPUs (AMD EPYC)."]}